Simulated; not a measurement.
{"formula": "InSnMoO6", "space_group": "P4_2nm", "property": "phonon spectrum", "method": {"name": "harmonic phonons by finite displacements in r²SCAN+U", "program": "The DFT code for the forces and phonopy 4.13 for the interpolation, with our own scripts for the force constants and sums", "known_error": "In our tests of r²SCAN on magnetic insulators, mostly with a U, the highest optical frequency at Γ, without any longitudinal shift, was typically 1% from the measured one and at worst 35% (17 crystals), and the entropy, which lacks the spins' part, up to 22% too low (4)."}, "notes": ["The force constants are from frozen waves at 6 distinct wavevectors, on a superlattice that is at least 9 Å across.", "The LO–TO splitting is from Born charges and ε∞ found by perturbation theory with PBEsol+U, on the crystal as relaxed in PBEsol+U, with a U of 4.38 eV on Mo, so the longitudinal modes and the highest frequency are less sure than the rest.", "On a superlattice under 10 Å across the displacements may be off by 5% or more, since it has few of the long waves on which they rest.", "The sums over the modes are given whether or not the crystal survives to each temperature, and leave out anharmonicity, thermal expansion and the spins' part.", "An instability between the calculated wavevectors could be missed, as could a weak one to a uniform strain.", "The Debye temperature is that of a Debye spectrum with the same mean frequency, and can lie far from the usual one, which rests on the sound waves.", "The dispersion's lines are in the reciprocal axes of the conventional cell, and run from Γ up to the wave that doubles the primitive cell. A point with * is interpolated, which is least sure for the lowest branches, and can make a real mode imaginary. At ζ = 0 the longitudinal modes have their shift for that direction. On a superlattice under 10 Å across, a low mode with * can be off by half or more, as one was in our test of HfVGe.", "The values leave out spin–orbit coupling.", "The remaining notes are on the crystal's structure and ground state.", "The gap in r²SCAN+U may be too narrow, but a U on Mo or W can also open a gap in a crystal that is really a metal.", "r²SCAN+U can choose the wrong magnetic order, or give one to a crystal that really has none.", "A U can give moments to a compound with one d electron that really has none, as it does the metal SrVO₃, and VO₂, whose ions really pair."], "structure": {"cell": {"a": 4.729, "c": 9.691}, "sites": [["In", "2a", 0, 0, 0], ["Sn", "2a", 0, 0, 0.3337], ["Mo", "2a", 0, 0, 0.666], ["O", "4c", 0.1852, 0.1852, 0.5061], ["O", "4c", 0.1961, 0.1961, 0.8237], ["O", "4c", 0.2116, 0.2116, 0.1742]], "relaxed_in": "r²SCAN+U (U = 2.7 eV on Mo)", "starting_structure": "a calculated one from the Alexandria database"}, "values": {"has_imaginary_modes": false, "highest_frequency_cm-1": 791, "optical_frequencies_at_gamma_cm-1": [98, 98, 106, 106, 128, 132, 166, 166, 198, 198, 203, 224, 226, 230, 253, 262, 262, 276, 276, 278, 278, 298, 302, 302, 313, 375, 385, 398, 436, 436, 456, 456, 472, 472, 482, 489, 500, 500, 562, 571, 575, 591, 592, 592, 611, 611, 631, 690, 690, 767, 789], "frequencies_at_zone_boundary_cm-1": {"Z": [57, 57, 62, 62, 126, 126, 131, 131, 154, 154, 166, 166, 180, 180, 184, 184, 271, 271, 276, 276, 279, 279, 288, 288, 293, 293, 297, 297, 389, 389, 429, 429, 462, 462, 467, 467, 484, 484, 502, 502, 570, 570, 574, 574, 592, 592, 612, 612, 645, 645, 702, 702, 780, 780], "M": [60, 60, 88, 88, 108, 108, 117, 117, 184, 184, 190, 190, 231, 231, 233, 233, 234, 234, 258, 258, 266, 266, 288, 288, 312, 312, 324, 324, 378, 378, 399, 399, 437, 437, 463, 463, 482, 482, 490, 490, 501, 501, 512, 512, 603, 603, 611, 611, 688, 688, 721, 721, 772, 772], "A": [66, 66, 78, 78, 116, 116, 162, 164, 174, 175, 197, 197, 202, 202, 226, 226, 233, 233, 240, 240, 256, 260, 304, 304, 311, 314, 350, 350, 370, 370, 398, 401, 436, 436, 461, 461, 476, 485, 485, 485, 491, 516, 517, 517, 602, 602, 611, 611, 684, 686, 722, 724, 769, 774], "X": [103, 103, 121, 121, 140, 140, 154, 154, 158, 158, 170, 170, 203, 203, 222, 222, 236, 236, 255, 255, 273, 273, 285, 285, 303, 303, 331, 331, 372, 372, 398, 398, 449, 449, 458, 458, 485, 485, 492, 492, 505, 505, 540, 540, 612, 612, 640, 640, 680, 680, 720, 720, 780, 780], "R": [115, 115, 121, 121, 130, 130, 158, 158, 162, 162, 178, 178, 214, 214, 219, 219, 227, 227, 249, 249, 266, 266, 270, 270, 309, 309, 346, 346, 361, 361, 403, 403, 444, 444, 459, 459, 478, 478, 490, 490, 506, 506, 554, 554, 607, 607, 643, 643, 672, 672, 730, 730, 775, 775]}, "dispersion_cm-1": {"(ζ, 0, 0)": {"ζ = 0": [0, 0, 0, 98, 99, 106, 111, 128, 132, 166, 194, 198, 203, 223, 224, 226, 230, 253, 262, 267, 276, 276, 278, 298, 300, 302, 313, 355, 375, 385, 398, 436, 439, 456, 459, 472, 482, 484, 489, 500, 535, 562, 571, 575, 591, 592, 611, 611, 631, 690, 690, 742, 767, 789], "ζ = 1/4*": [62, 89, 103, 106, 113, 117, 125, 126, 154, 176, 178, 190, 191, 213, 224, 228, 234, 254, 258, 270, 274, 274, 286, 293, 297, 302, 303, 359, 360, 391, 392, 421, 453, 455, 456, 460, 466, 489, 499, 500, 502, 537, 544, 562, 594, 611, 615, 653, 659, 683, 688, 743, 770, 787], "ζ = 1/2": [103, 103, 121, 121, 140, 140, 154, 154, 158, 158, 170, 170, 203, 203, 222, 222, 236, 236, 255, 255, 273, 273, 285, 285, 303, 303, 331, 331, 372, 372, 398, 398, 449, 449, 458, 458, 485, 485, 492, 492, 505, 505, 540, 540, 612, 612, 640, 640, 680, 680, 720, 720, 780, 780]}, "(ζ, ζ, 0)": {"ζ = 0": [0, 0, 0, 98, 99, 106, 111, 128, 132, 166, 194, 198, 203, 223, 224, 226, 230, 253, 262, 267, 276, 276, 278, 298, 300, 302, 313, 355, 375, 385, 398, 436, 439, 456, 459, 472, 482, 484, 489, 500, 535, 562, 571, 575, 591, 592, 611, 611, 631, 690, 690, 742, 767, 789], "ζ = 1/4*": [59, 80, 90, 115, 120, 124, 134, 156, 159, 174, 177, 191, 196, 201, 221, 230, 233, 253, 259, 262, 270, 281, 281, 293, 302, 305, 308, 353, 359, 383, 388, 423, 442, 447, 458, 470, 474, 477, 483, 497, 507, 535, 542, 554, 589, 597, 609, 643, 669, 693, 698, 738, 769, 791], "ζ = 1/2": [60, 60, 88, 88, 108, 108, 117, 117, 184, 184, 190, 190, 231, 231, 233, 233, 234, 234, 258, 258, 266, 266, 288, 288, 312, 312, 324, 324, 378, 378, 399, 399, 437, 437, 463, 463, 482, 482, 490, 490, 501, 501, 512, 512, 603, 603, 611, 611, 688, 688, 721, 721, 772, 772]}, "(0, 0, ζ)": {"ζ = 0": [0, 0, 0, 98, 98, 106, 106, 128, 132, 166, 166, 198, 198, 203, 224, 226, 231, 253, 262, 262, 276, 276, 278, 278, 300, 302, 302, 313, 375, 398, 436, 436, 456, 456, 472, 472, 482, 484, 500, 500, 560, 567, 575, 591, 592, 592, 611, 611, 631, 641, 690, 710, 768, 789], "ζ = 1/4*": [32, 32, 67, 82, 82, 119, 119, 136, 147, 166, 166, 181, 187, 191, 191, 214, 249, 268, 268, 274, 274, 278, 281, 281, 300, 300, 302, 303, 380, 396, 432, 432, 459, 459, 470, 470, 483, 484, 501, 501, 564, 569, 574, 584, 592, 592, 612, 612, 638, 644, 695, 707, 772, 787], "ζ = 1/2": [57, 57, 62, 62, 126, 126, 131, 131, 154, 154, 166, 166, 180, 180, 184, 184, 271, 271, 276, 276, 279, 279, 288, 288, 293, 293, 297, 297, 389, 389, 429, 429, 462, 462, 467, 467, 484, 484, 502, 502, 570, 570, 574, 574, 592, 592, 612, 612, 645, 645, 702, 702, 780, 780]}}, "density_of_states": {"bin_width_cm-1": 40, "percent_of_modes": [0, 2, 7, 7, 9, 8, 9, 8, 3, 5, 3, 9, 8, 3, 3, 4, 3, 3, 2, 4]}, "mean_frequency_cm-1": 372, "mean_frequency_by_element_cm-1": {"In": 176, "Sn": 205, "Mo": 257, "O": 451}, "debye_temperature_of_the_mean_frequency_K": 713, "widest_gap_cm-1": 18, "branch_groups": [{"branches": 52, "range_cm-1": [0, 745], "kinetic_energy_percent": {"O": 65, "In": 12, "Mo": 12, "Sn": 12}}, {"branches": 2, "range_cm-1": [763, 791], "kinetic_energy_percent": {"O": 98}}], "zero_point_energy_meV_per_atom": 69.1, "vibrational_free_energy_meV_per_atom": {"50 K": 69, "100 K": 68, "200 K": 60, "298 K": 45, "600 K": -37, "1000 K": -201}, "vibrational_entropy_J_per_K_mol_atoms": {"50 K": 0.9, "100 K": 4.0, "200 K": 11.5, "298 K": 18.2, "600 K": 33.0, "1000 K": 45.1}, "isochoric_heat_capacity_J_per_K_mol_atoms": {"50 K": 2.3, "100 K": 7.2, "200 K": 14.6, "298 K": 18.8, "600 K": 23.0, "1000 K": 24.2}, "isochoric_specific_heat_at_298_K_J_per_g_K": 0.397, "mean_on_site_force_constant_N_per_m": {"In": 273, "Sn": 387, "Mo": 474, "O": 222}, "rms_displacement_along_one_axis_at_298_K_Å": {"In": 0.063, "Sn": 0.057, "Mo": 0.054, "O": 0.075}, "rms_displacement_along_one_axis_at_0_K_Å": {"In": 0.032, "Sn": 0.03, "Mo": 0.03, "O": 0.054}, "rms_displacement_by_axis_at_298_K_Å": {"In": {"c": 0.056, "perpendicular to c": 0.066}, "Sn": {"c": 0.053, "perpendicular to c": 0.06}, "Mo": {"c": 0.051, "perpendicular to c": 0.056}, "O": {"c": 0.067, "perpendicular to c": 0.079}}}, "ground_state": {"method": "r²SCAN+U", "program": "dft", "energy_above_hull_meV_per_atom": 18, "magnetic_order": "antiferromagnetic"}, "notes_on_the_results": {"notes": ["The optical frequencies at Γ are without the shift of the longitudinal modes, which takes none above the highest.", "The zone's boundary is listed only where a wave doubles the cell. The softest mode there has 38% of its kinetic energy on In, 28% on Sn, 21% on Mo and 13% on O, and moves the atoms mostly perpendicular to c. In moves furthest.", "The forces are those of its calculated antiferromagnetic order at 0 K."]}, "run_times": {"this_property": ["r²SCAN+U single point, 75 runs (spin-polarised): from 17 s (18 atoms, 128 k-points) to 90 s (36 atoms, 64 k-points) on 16 vCPUs, summing to 70 min.", "PBEsol+U single point, 5 runs (18 atoms, spin-polarised): from 10 s (32 k-points, light settings) to 41 s (192 k-points) on 4 vCPUs (AMD EPYC), summing to 1.7 min.", "PBEsol+U search for the lowest filling of the orbitals, 2 runs (18 atoms, 18 k-points, spin-polarised, light settings): 12 to 67 s each on 4 vCPUs (AMD EPYC).", "PBEsol+U relaxation (18 atoms, 75 k-points, spin-polarised, 5 steps): 13 s on 16 vCPUs (AMD EPYC).", "PBEsol+U single point with band energies, 3 runs (18 atoms, 192 k-points, spin-polarised): from 18 s (bands at 20 k-points) to 22 s (bands at 41 k-points) on 16 vCPUs (AMD EPYC), summing to 62 s.", "PBEsol+U DFPT permittivity and Born charges with their ground state (18 atoms, 64 k-points, further k-points of its own for the field's response, spin-polarised): 51 s on 16 vCPUs (Intel Xeon).", "phonopy, phonon spectrum and thermal properties from given force constants (18 atoms): 5 s on 4 vCPUs (Intel Xeon).", "phonopy, phonon density of states from given force constants (18 atoms): 2 s on 4 vCPUs (Intel Xeon).", "phonopy, phonon dispersion from given force constants (18 atoms): 2 s on 4 vCPUs (Intel Xeon).", "Together these used 20 vCPU-hours."]}}